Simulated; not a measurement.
{"material": "amorphous Si₀.₈Ga₀.₂O₁.₉ on 4H-SiC", "family": "amorphous insulators on GaN and silicon carbide", "design": {"channel": "4H-SiC", "host": "Si", "guest": "Ga", "share": 0.2, "nitrogen": 0}, "what": "one periodic stack of amorphous Si₀.₈Ga₀.₂O₁.₉ and 4H-SiC(0001), with two interfaces", "formula": "Ga8C120H24O88Si152", "method": "Quenched from the melt with the learned potential PET-MAD, and partly relaxed in r²SCAN with the channel's inner planes held. The barriers use this stack's line-up, HSE06 edges for the channel, and dielectric-dependent PBE0 edges for the vibrating glass. The channel is two mirrored halves, whose backs are capped with hydrogen and face each other across a gap.", "check_against_measurements": {"summary": "Barriers for holes were compared with 18 photoemission values from three groups, mostly of simple oxides on GaN. A change of insulator within one group's values was 0.63 eV off, against 1.03 eV for predicting no change, but among the metal oxides alone it was hardly better than predicting no change. Barriers for electrons failed the same check (1.6 eV off, no better than no change), and oxynitrides, the interface's own dipole and the other properties are unchecked.", "properties": {"barrier for holes": {"bar": "missed, with an error in a change of 0.63 eV, where 0.5 was allowed and predicting no change gives 1.03", "least_change_taken_as_resolved": "0.65 eV"}}, "failed": {"barrier for electrons": "an error in a change of 1.63 eV, against a bar of 0.50 and 1.60 for predicting no change"}}, "known_limit": "Against 12 measured cases on GaN and SiC, ten of this method's conduction edges were within about 0.8 eV, as often high as low. MgO's was about 3 eV too low, and that of an oxide of Al and Ti 1.5 eV too high. So a change in the barrier for electrons between insulators was no better than predicting none.", "caveats": ["By our own rule, a cell is partly crystallised if its cations' strongest Bragg peak is over half a perfect crystal's. Glassy ones have 0.15 to 0.4 of it, and some lie between.", "The hybrid's gaps of these glasses can miss those of real films by about 2 eV either way. Silica's is 9.9 eV against a measured 8.9 (Afanas'ev and Stesmans, 2000), and MgO's barriers on GaN are 2.3 eV for holes and 0.1 for electrons, against a measured 1.2 and 2.8 (Supardan and colleagues, 2019)."], "against_photoemission": "This very pair wasn't compared. In the check's SiO₂ on 4H-SiC, the insulator's conduction edge over the channel's valence edge is 0.13 eV above one group's measured value, and the barrier for holes is 0.88 eV above one group's measured value. This design may miss by another amount.", "quench_ps": 13.8, "partly_crystallised": false, "strongest_bragg_peak_of_the_cations": 0.178, "barriers_ev": {"electrons": 1.965, "holes": 3.12}, "r2scan_gap_at_one_k_point_ev": 2.667, "largest_force_left_ev_angstrom": 0.062, "structure_from_learned_potential": {"lattice_angstrom": [[9.228, 5.328, 0.0], [-9.228, 5.328, 0.0], [0.0, 0.0, 47.124]], "sites_fractional": [["Si", 0.9946, 0.495, 0.5804], ["Si", 0.1629, 0.8287, 0.5811], ["Si", 0.0044, 0.0039, 0.5834], ["Si", 0.1664, 0.3343, 0.5791], ["Si", 0.3261, 0.6648, 0.5805], ["Si", 0.3337, 0.172, 0.581], ["Si", 0.4965, 0.502, 0.5806], ["Si", 0.663, 0.8387, 0.5824], ["Si", 0.5006, 0.0045, 0.5812], ["Si", 0.6671, 0.3396, 0.5818], ["Si", 0.8273, 0.6743, 0.5829], ["Si", 0.8307, 0.1662, 0.5815], ["C", 0.161, 0.6635, 0.567], ["C", 0.3313, 0.0015, 0.5696], ["C", 0.1659, 0.1666, 0.5675], ["C", 0.3319, 0.5025, 0.567], ["C", 0.4959, 0.8346, 0.5683], ["C", 0.5004, 0.3366, 0.5677], ["C", 0.6614, 0.6705, 0.5688], ["C", 0.8346, 0.0005, 0.5692], ["C", 0.6668, 0.1715, 0.568], ["C", 0.8322, 0.5067, 0.569], ["C", 0.9986, 0.8354, 0.5694], ["C", 0.9972, 0.3301, 0.5676], ["Si", 0.1654, 0.6659, 0.5276], ["Si", 0.3331, 0.0004, 0.5285], ["Si", 0.166, 0.1659, 0.5278], ["Si", 0.3334, 0.5007, 0.5275], ["Si", 0.4995, 0.8334, 0.5282], ["Si", 0.5002, 0.3338, 0.5279], ["Si", 0.6656, 0.6675, 0.5283], ["Si", 0.834, 1.0, 0.5286], ["Si", 0.6668, 0.1677, 0.5281], ["Si", 0.8331, 0.5017, 0.5285], ["Si", 0.9995, 0.8336, 0.5286], ["Si", 0.9991, 0.3322, 0.5277], ["C", 0.1667, 0.5, 0.5149], ["C", 0.3333, 0.8333, 0.5149], ["C", 0.1667, 1.0, 0.5149], ["C", 0.3333, 0.3333, 0.5149], ["C", 0.5, 0.6667, 0.5149], ["C", 0.5, 0.1667, 0.5149], ["C", 0.6667, 0.5, 0.5149], ["C", 0.8333, 0.8333, 0.5149], ["C", 0.6667, 1.0, 0.5149], ["C", 0.8333, 0.3333, 0.5149], ["C", 0.0, 0.6667, 0.5149], ["C", 0.0, 0.1667, 0.5149], ["Si", 0.1667, 0.5, 0.4747], ["Si", 0.3333, 0.8333, 0.4747], ["Si", 0.1667, 1.0, 0.4747], ["Si", 0.3333, 0.3333, 0.4747], ["Si", 0.5, 0.6667, 0.4747], ["Si", 0.5, 0.1667, 0.4747], ["Si", 0.6667, 0.5, 0.4747], ["Si", 0.8333, 0.8333, 0.4747], ["Si", 0.6667, 1.0, 0.4747], ["Si", 0.8333, 0.3333, 0.4747], ["Si", 0.0, 0.6667, 0.4747], ["Si", 0.0, 0.1667, 0.4747], ["C", 0.1667, 0.6667, 0.4613], ["C", 0.3333, 0.0, 0.4613], ["C", 0.1667, 0.1667, 0.4613], ["C", 0.3333, 0.5, 0.4613], ["C", 0.5, 0.8333, 0.4613], ["C", 0.5, 0.3333, 0.4613], ["C", 0.6667, 0.6667, 0.4613], ["C", 0.8333, 0.0, 0.4613], ["C", 0.6667, 0.1667, 0.4613], ["C", 0.8333, 0.5, 0.4613], ["C", 0.0, 0.8333, 0.4613], ["C", 0.0, 0.3333, 0.4613], ["Si", 0.1667, 0.6667, 0.4212], ["Si", 0.3333, 0.0, 0.4212], ["Si", 0.1667, 0.1667, 0.4212], ["Si", 0.3333, 0.5, 0.4212], ["Si", 0.5, 0.8333, 0.4212], ["Si", 0.5, 0.3333, 0.4212], ["Si", 0.6667, 0.6667, 0.4212], ["Si", 0.8333, 0.0, 0.4212], ["Si", 0.6667, 0.1667, 0.4212], ["Si", 0.8333, 0.5, 0.4212], ["Si", 0.0, 0.8333, 0.4212], ["Si", 0.0, 0.3333, 0.4212], ["C", 1.0, 0.5, 0.408], ["C", 0.1667, 0.8333, 0.408], ["C", 0.0, 0.0, 0.408], ["C", 0.1667, 0.3333, 0.408], ["C", 0.3333, 0.6667, 0.408], ["C", 0.3333, 0.1667, 0.408], ["C", 0.5, 0.5, 0.408], ["C", 0.6667, 0.8333, 0.408], ["C", 0.5, 1.0, 0.408], ["C", 0.6667, 0.3333, 0.408], ["C", 0.8333, 0.6667, 0.408], ["C", 0.8333, 0.1667, 0.408], ["Si", 1.0, 0.5, 0.3678], ["Si", 0.1667, 0.8333, 0.3678], ["Si", 0.0, 0.0, 0.3678], ["Si", 0.1667, 0.3333, 0.3678], ["Si", 0.3333, 0.6667, 0.3678], ["Si", 0.3333, 0.1667, 0.3678], ["Si", 0.5, 0.5, 0.3678], ["Si", 0.6667, 0.8333, 0.3678], ["Si", 0.5, 1.0, 0.3678], ["Si", 0.6667, 0.3333, 0.3678], ["Si", 0.8333, 0.6667, 0.3678], ["Si", 0.8333, 0.1667, 0.3678], ["C", 0.1667, 0.6667, 0.3544], ["C", 0.3333, 0.0, 0.3544], ["C", 0.1667, 0.1667, 0.3544], ["C", 0.3333, 0.5, 0.3544], ["C", 0.5, 0.8333, 0.3544], ["C", 0.5, 0.3333, 0.3544], ["C", 0.6667, 0.6667, 0.3544], ["C", 0.8333, 0.0, 0.3544], ["C", 0.6667, 0.1667, 0.3544], ["C", 0.8333, 0.5, 0.3544], ["C", 0.0, 0.8333, 0.3544], ["C", 0.0, 0.3333, 0.3544], ["H", 0.1667, 0.6667, 0.3317], ["H", 0.3333, 0.0, 0.3317], ["H", 0.1667, 0.1667, 0.3317], ["H", 0.3333, 0.5, 0.3317], ["H", 0.5, 0.8333, 0.3317], ["H", 0.5, 0.3333, 0.3317], ["H", 0.6667, 0.6667, 0.3317], ["H", 0.8333, 0.0, 0.3317], ["H", 0.6667, 0.1667, 0.3317], ["H", 0.8333, 0.5, 0.3317], ["H", 0.0, 0.8333, 0.3317], ["H", 0.0, 0.3333, 0.3317], ["Si", 0.9972, 0.5016, 0.9987], ["Si", 0.1693, 0.835, 0.0001], ["Si", 0.0036, 0.0042, 1.0], ["Si", 0.1673, 0.3352, 0.0014], ["Si", 0.3331, 0.669, 0.0006], ["Si", 0.3397, 0.1711, 0.9996], ["Si", 0.4973, 0.5042, 0.0004], ["Si", 0.6713, 0.8363, 0.999], ["Si", 0.5004, 0.9985, 0.001], ["Si", 0.6668, 0.3366, 0.9993], ["Si", 0.8307, 0.6667, 0.0], ["Si", 0.8398, 0.1689, 0.9988], ["C", 0.165, 0.6667, 0.0133], ["C", 0.335, 0.0027, 0.0137], ["C", 0.1715, 0.1688, 0.0135], ["C", 0.3317, 0.5026, 0.0137], ["C", 0.5031, 0.8335, 0.0136], ["C", 0.5025, 0.3379, 0.0132], ["C", 0.666, 0.6689, 0.0132], ["C", 0.8357, 0.0021, 0.0133], ["C", 0.6697, 0.1688, 0.0112], ["C", 0.832, 0.5003, 0.0132], ["C", 0.0012, 0.8351, 0.0121], ["C", 0.0, 0.3365, 0.0133], ["Si", 0.166, 0.6662, 0.0533], ["Si", 0.3332, 0.0004, 0.0536], ["Si", 0.1676, 0.1667, 0.0535], ["Si", 0.3329, 0.5006, 0.0537], ["Si", 0.5008, 0.8332, 0.0535], ["Si", 0.5006, 0.3343, 0.0534], ["Si", 0.6664, 0.6672, 0.0533], ["Si", 0.8336, 0.0004, 0.0533], ["Si", 0.6677, 0.1673, 0.0528], ["Si", 0.8329, 0.4997, 0.0533], ["Si", 0.0004, 0.8338, 0.053], ["Si", 0.9997, 0.334, 0.0533], ["C", 0.1667, 0.5, 0.0667], ["C", 0.3333, 0.8333, 0.0667], ["C", 0.1667, 1.0, 0.0667], ["C", 0.3333, 0.3333, 0.0667], ["C", 0.5, 0.6667, 0.0667], ["C", 0.5, 0.1667, 0.0667], ["C", 0.6667, 0.5, 0.0667], ["C", 0.8333, 0.8333, 0.0667], ["C", 0.6667, 1.0, 0.0667], ["C", 0.8333, 0.3333, 0.0667], ["C", 0.0, 0.6667, 0.0667], ["C", 0.0, 0.1667, 0.0667], ["Si", 0.1667, 0.5, 0.1069], ["Si", 0.3333, 0.8333, 0.1069], ["Si", 0.1667, 1.0, 0.1069], ["Si", 0.3333, 0.3333, 0.1069], ["Si", 0.5, 0.6667, 0.1069], ["Si", 0.5, 0.1667, 0.1069], ["Si", 0.6667, 0.5, 0.1069], ["Si", 0.8333, 0.8333, 0.1069], ["Si", 0.6667, 1.0, 0.1069], ["Si", 0.8333, 0.3333, 0.1069], ["Si", 0.0, 0.6667, 0.1069], ["Si", 0.0, 0.1667, 0.1069], ["C", 0.1667, 0.6667, 0.1202], ["C", 0.3333, 0.0, 0.1202], ["C", 0.1667, 0.1667, 0.1202], ["C", 0.3333, 0.5, 0.1202], ["C", 0.5, 0.8333, 0.1202], ["C", 0.5, 0.3333, 0.1202], ["C", 0.6667, 0.6667, 0.1202], ["C", 0.8333, 0.0, 0.1202], ["C", 0.6667, 0.1667, 0.1202], ["C", 0.8333, 0.5, 0.1202], ["C", 0.0, 0.8333, 0.1202], ["C", 0.0, 0.3333, 0.1202], ["Si", 0.1667, 0.6667, 0.1603], ["Si", 0.3333, 0.0, 0.1603], ["Si", 0.1667, 0.1667, 0.1603], ["Si", 0.3333, 0.5, 0.1603], ["Si", 0.5, 0.8333, 0.1603], ["Si", 0.5, 0.3333, 0.1603], ["Si", 0.6667, 0.6667, 0.1603], ["Si", 0.8333, 0.0, 0.1603], ["Si", 0.6667, 0.1667, 0.1603], ["Si", 0.8333, 0.5, 0.1603], ["Si", 0.0, 0.8333, 0.1603], ["Si", 0.0, 0.3333, 0.1603], ["C", 1.0, 0.5, 0.1735], ["C", 0.1667, 0.8333, 0.1735], ["C", 0.0, 0.0, 0.1735], ["C", 0.1667, 0.3333, 0.1735], ["C", 0.3333, 0.6667, 0.1735], ["C", 0.3333, 0.1667, 0.1735], ["C", 0.5, 0.5, 0.1735], ["C", 0.6667, 0.8333, 0.1735], ["C", 0.5, 1.0, 0.1735], ["C", 0.6667, 0.3333, 0.1735], ["C", 0.8333, 0.6667, 0.1735], ["C", 0.8333, 0.1667, 0.1735], ["Si", 1.0, 0.5, 0.2137], ["Si", 0.1667, 0.8333, 0.2137], ["Si", 0.0, 0.0, 0.2137], ["Si", 0.1667, 0.3333, 0.2137], ["Si", 0.3333, 0.6667, 0.2137], ["Si", 0.3333, 0.1667, 0.2137], ["Si", 0.5, 0.5, 0.2137], ["Si", 0.6667, 0.8333, 0.2137], ["Si", 0.5, 1.0, 0.2137], ["Si", 0.6667, 0.3333, 0.2137], ["Si", 0.8333, 0.6667, 0.2137], ["Si", 0.8333, 0.1667, 0.2137], ["C", 0.1667, 0.6667, 0.2271], ["C", 0.3333, 0.0, 0.2271], ["C", 0.1667, 0.1667, 0.2271], ["C", 0.3333, 0.5, 0.2271], ["C", 0.5, 0.8333, 0.2271], ["C", 0.5, 0.3333, 0.2271], ["C", 0.6667, 0.6667, 0.2271], ["C", 0.8333, 0.0, 0.2271], ["C", 0.6667, 0.1667, 0.2271], ["C", 0.8333, 0.5, 0.2271], ["C", 0.0, 0.8333, 0.2271], ["C", 0.0, 0.3333, 0.2271], ["H", 0.1667, 0.6667, 0.2498], ["H", 0.3333, 0.0, 0.2498], ["H", 0.1667, 0.1667, 0.2498], ["H", 0.3333, 0.5, 0.2498], ["H", 0.5, 0.8333, 0.2498], ["H", 0.5, 0.3333, 0.2498], ["H", 0.6667, 0.6667, 0.2498], ["H", 0.8333, 0.0, 0.2498], ["H", 0.6667, 0.1667, 0.2498], ["H", 0.8333, 0.5, 0.2498], ["H", 0.0, 0.8333, 0.2498], ["H", 0.0, 0.3333, 0.2498], ["O", 0.4522, 0.1389, 0.7469], ["Si", 0.3303, 0.3428, 0.6273], ["O", 0.7081, 0.6717, 0.8716], ["O", 0.303, 0.4434, 0.9179], ["O", 0.4876, 0.3975, 0.7368], ["O", 0.0536, 0.1904, 0.9193], ["O", 0.4773, 0.9281, 0.8161], ["Si", 0.846, 0.717, 0.8931], ["Si", 0.5065, 0.2602, 0.943], ["O", 0.9473, 0.3647, 0.8345], ["Si", 0.6874, 0.0129, 0.8827], ["O", 0.5555, 0.6682, 0.9216], ["Si", 0.1769, 0.3187, 0.8991], ["O", 0.822, 0.3492, 0.6595], ["Si", 0.662, 0.0118, 0.6302], ["O", 0.8845, 0.8881, 0.7741], ["Si", 0.46, 0.504, 0.9323], ["O", 0.2416, 0.2501, 0.8764], ["Si", 0.5409, 0.9349, 0.7856], ["Si", 0.9189, 0.947, 0.7411], ["Si", 0.1629, 0.899, 0.8641], ["O", 0.4361, 0.0477, 0.6882], ["O", 0.085, 0.6128, 0.6559], ["Si", 0.3378, 0.8342, 0.9535], ["O", 0.0743, 0.3675, 0.6591], ["Si", 0.9595, 0.2699, 0.8594], ["O", 0.2992, 0.6533, 0.6149], ["O", 0.3001, 0.3245, 0.6614], ["O", 0.5068, 0.8498, 0.7032], ["O", 0.6848, 0.8426, 0.9644], ["O", 0.8424, 0.5766, 0.9081], ["O", 0.4811, 0.9764, 0.9667], ["Ga", 0.0474, 0.4442, 0.8034], ["O", 0.7748, 0.5543, 0.6597], ["O", 0.4828, 0.6341, 0.7284], ["O", 0.1342, 0.7892, 0.7685], ["Ga", 0.3673, 0.7279, 0.7291], ["O", 0.2834, 0.1689, 0.7109], ["Si", 0.9861, 0.4414, 0.6482], ["O", 0.1932, 0.8354, 0.9654], ["O", 0.5222, 0.013, 0.6158], ["O", 0.6891, 0.9562, 0.9148], ["O", 0.8355, 0.8213, 0.9176], ["O", 0.0381, 0.1186, 0.671], ["O", 0.1626, 0.8062, 0.6154], ["O", 0.5141, 0.3899, 0.9239], ["O", 0.3375, 0.821, 0.6576], ["O", 0.0118, 0.0293, 0.9654], ["Si", 0.2245, 0.7077, 0.7748], ["Si", 0.6949, 0.8229, 0.9303], ["Ga", 0.626, 0.7569, 0.7007], ["O", 0.3884, 0.4853, 0.779], ["O", 0.1088, 0.3365, 0.7803], ["O", 0.2231, 0.6386, 0.8057], ["Si", 0.3675, 0.226, 0.7402], ["O", 0.6599, 0.8669, 0.6171], ["Ga", 0.8609, 0.545, 0.9444], ["O", 0.4752, 0.4859, 0.6157], ["O", 0.6723, 0.3553, 0.616], ["O", 0.6399, 0.0954, 0.773], ["O", 0.546, 0.3057, 0.6646], ["O", 0.2789, 0.0012, 0.8884], ["O", 0.5278, 0.9977, 0.8787], ["O", 0.2061, 0.0119, 0.6614], ["O", 0.924, 0.6155, 0.733], ["Si", 0.8878, 0.4629, 0.7483], ["O", 0.3343, 0.6889, 0.9657], ["O", 0.9285, 0.8377, 0.6625], ["Si", 0.5065, 0.5369, 0.7535], ["O", 0.9826, 0.462, 0.6139], ["O", 0.3949, 0.8394, 0.7646], ["O", 0.1806, 0.357, 0.7087], ["O", 0.3376, 0.201, 0.6157], ["Ga", 0.0558, 0.3047, 0.7391], ["O", 0.6441, 0.7055, 0.6653], ["Si", 0.019, 0.176, 0.9525], ["O", 0.8046, 0.7001, 0.6162], ["Si", 0.0674, 0.7732, 0.7366], ["O", 0.188, 0.3367, 0.6134], ["O", 0.6585, 0.3393, 0.9631], ["O", 0.9992, 0.807, 0.8765], ["Si", 0.255, 0.3257, 0.7876], ["O", 0.6639, 0.1288, 0.7177], ["O", 0.0261, 0.0131, 0.6183], ["Ga", 0.3731, 0.1863, 0.678], ["O", 0.1547, 0.3193, 0.967], ["O", 0.8197, 0.6593, 0.966], ["O", 0.2571, 0.2827, 0.8201], ["O", 0.3681, 0.1853, 0.9648], ["O", 0.26, 0.2095, 0.7662], ["O", 0.8097, 0.1793, 0.877], ["Si", 0.5709, 0.0208, 0.6925], ["O", 0.9746, 0.1136, 0.7399], ["Si", 0.644, 0.7478, 0.85], ["Si", 0.1675, 0.1729, 0.8463], ["O", 0.7137, 0.3553, 0.7509], ["O", 0.7132, 0.9159, 0.8599], ["O", 0.4693, 0.6843, 0.8478], ["O", 0.9808, 0.501, 0.964], ["O", 0.942, 0.3749, 0.7295], ["O", 0.219, 0.795, 0.852], ["O", 0.8094, 0.1477, 0.6163], ["O", 0.0378, 0.9028, 0.7297], ["Si", 0.6212, 0.1833, 0.7469], ["O", 0.5054, 0.1439, 0.9214], ["O", 0.7793, 0.8631, 0.7212], ["O", 0.211, 0.598, 0.7491], ["O", 0.8698, 0.1706, 0.9641], ["O", 0.3533, 0.8505, 0.92], ["O", 0.7188, 0.7454, 0.8199], ["Si", 0.7266, 0.7788, 0.7867], ["O", 0.6223, 0.8452, 0.7806], ["O", 0.6631, 0.6314, 0.7677], ["O", 0.4745, 0.5065, 0.9666], ["O", 0.0075, 0.1571, 0.8463], ["O", 0.1621, 0.0198, 0.8424], ["O", 0.6613, 0.0273, 0.6641], ["Ga", 0.3599, 0.767, 0.8371], ["Si", 0.1417, 0.2906, 0.6778], ["Si", 0.2211, 0.7186, 0.6352], ["O", 0.9583, 0.5035, 0.7796], ["Si", 0.0479, 0.9964, 0.6524], ["O", 0.1974, 0.7903, 0.7145], ["Si", 0.4167, 0.0008, 0.9018], ["Si", 0.6983, 0.3879, 0.65], ["O", 0.0884, 0.3789, 0.8811], ["Si", 0.7798, 0.701, 0.6508], ["Ga", 0.2531, 0.8883, 0.6817]]}, "structure_after_r2scan": {"lattice_angstrom": [[9.228, 5.328, 0.0], [-9.228, 5.328, 0.0], [0.0, 0.0, 47.124]], "sites_fractional": [["Si", 0.9957, 0.4934, 0.5807], ["Si", 0.1637, 0.8267, 0.5814], ["Si", 0.0049, 0.0012, 0.5832], ["Si", 0.1667, 0.3326, 0.5795], ["Si", 0.327, 0.6632, 0.5805], ["Si", 0.3339, 0.1699, 0.5811], ["Si", 0.4968, 0.4998, 0.5809], ["Si", 0.664, 0.8367, 0.5823], ["Si", 0.5012, 0.0024, 0.5814], ["Si", 0.6673, 0.3372, 0.5819], ["Si", 0.828, 0.6714, 0.5828], ["Si", 0.831, 0.1643, 0.5814], ["C", 0.1617, 0.662, 0.5671], ["C", 0.3317, 0.9997, 0.5698], ["C", 0.1661, 0.1651, 0.5675], ["C", 0.3323, 0.5008, 0.5671], ["C", 0.4965, 0.8328, 0.5684], ["C", 0.5009, 0.3347, 0.5678], ["C", 0.662, 0.6684, 0.5689], ["C", 0.8355, 0.999, 0.5691], ["C", 0.6669, 0.1697, 0.5681], ["C", 0.8328, 0.5044, 0.5692], ["C", 0.9994, 0.8331, 0.5694], ["C", 0.9978, 0.3289, 0.5678], ["Si", 0.1654, 0.6655, 0.5277], ["Si", 0.3332, 0.0001, 0.5286], ["Si", 0.166, 0.1657, 0.5279], ["Si", 0.3335, 0.5005, 0.5276], ["Si", 0.4994, 0.833, 0.5283], ["Si", 0.5003, 0.3335, 0.528], ["Si", 0.6655, 0.667, 0.5284], ["Si", 0.8343, 0.9997, 0.5286], ["Si", 0.6668, 0.1675, 0.5282], ["Si", 0.8333, 0.5014, 0.5286], ["Si", 0.9997, 0.8331, 0.5287], ["Si", 0.9993, 0.3319, 0.5278], ["C", 0.1667, 0.5, 0.5149], ["C", 0.3333, 0.8333, 0.5149], ["C", 0.1667, 1.0, 0.5149], ["C", 0.3333, 0.3333, 0.5149], ["C", 0.5, 0.6667, 0.5149], ["C", 0.5, 0.1667, 0.5149], ["C", 0.6667, 0.5, 0.5149], ["C", 0.8333, 0.8333, 0.5149], ["C", 0.6667, 1.0, 0.5149], ["C", 0.8333, 0.3333, 0.5149], ["C", 0.0, 0.6667, 0.5149], ["C", 0.0, 0.1667, 0.5149], ["Si", 0.1667, 0.5, 0.4747], ["Si", 0.3333, 0.8333, 0.4747], ["Si", 0.1667, 1.0, 0.4747], ["Si", 0.3333, 0.3333, 0.4747], ["Si", 0.5, 0.6667, 0.4747], ["Si", 0.5, 0.1667, 0.4747], ["Si", 0.6667, 0.5, 0.4747], ["Si", 0.8333, 0.8333, 0.4747], ["Si", 0.6667, 1.0, 0.4747], ["Si", 0.8333, 0.3333, 0.4747], ["Si", 0.0, 0.6667, 0.4747], ["Si", 0.0, 0.1667, 0.4747], ["C", 0.1667, 0.6667, 0.4613], ["C", 0.3333, 0.0, 0.4613], ["C", 0.1667, 0.1667, 0.4613], ["C", 0.3333, 0.5, 0.4613], ["C", 0.5, 0.8333, 0.4613], ["C", 0.5, 0.3333, 0.4613], ["C", 0.6667, 0.6667, 0.4613], ["C", 0.8333, 0.0, 0.4613], ["C", 0.6667, 0.1667, 0.4613], ["C", 0.8333, 0.5, 0.4613], ["C", 0.0, 0.8333, 0.4613], ["C", 0.0, 0.3333, 0.4613], ["Si", 0.1667, 0.6667, 0.4212], ["Si", 0.3333, 0.0, 0.4212], ["Si", 0.1667, 0.1667, 0.4212], ["Si", 0.3333, 0.5, 0.4212], ["Si", 0.5, 0.8333, 0.4212], ["Si", 0.5, 0.3333, 0.4212], ["Si", 0.6667, 0.6667, 0.4212], ["Si", 0.8333, 0.0, 0.4212], ["Si", 0.6667, 0.1667, 0.4212], ["Si", 0.8333, 0.5, 0.4212], ["Si", 0.0, 0.8333, 0.4212], ["Si", 0.0, 0.3333, 0.4212], ["C", 1.0, 0.5, 0.408], ["C", 0.1667, 0.8333, 0.408], ["C", 0.0, 0.0, 0.408], ["C", 0.1667, 0.3333, 0.408], ["C", 0.3333, 0.6667, 0.408], ["C", 0.3333, 0.1667, 0.408], ["C", 0.5, 0.5, 0.408], ["C", 0.6667, 0.8333, 0.408], ["C", 0.5, 1.0, 0.408], ["C", 0.6667, 0.3333, 0.408], ["C", 0.8333, 0.6667, 0.408], ["C", 0.8333, 0.1667, 0.408], ["Si", 1.0, 0.5, 0.3678], ["Si", 0.1667, 0.8333, 0.3678], ["Si", 0.0, 0.0, 0.3678], ["Si", 0.1667, 0.3333, 0.3678], ["Si", 0.3333, 0.6667, 0.3678], ["Si", 0.3333, 0.1667, 0.3678], ["Si", 0.5, 0.5, 0.3678], ["Si", 0.6667, 0.8333, 0.3678], ["Si", 0.5, 1.0, 0.3678], ["Si", 0.6667, 0.3333, 0.3678], ["Si", 0.8333, 0.6667, 0.3678], ["Si", 0.8333, 0.1667, 0.3678], ["C", 0.1667, 0.6667, 0.3544], ["C", 0.3333, 0.0, 0.3544], ["C", 0.1667, 0.1667, 0.3544], ["C", 0.3333, 0.5, 0.3544], ["C", 0.5, 0.8333, 0.3544], ["C", 0.5, 0.3333, 0.3544], ["C", 0.6667, 0.6667, 0.3544], ["C", 0.8333, 0.0, 0.3544], ["C", 0.6667, 0.1667, 0.3544], ["C", 0.8333, 0.5, 0.3544], ["C", 0.0, 0.8333, 0.3544], ["C", 0.0, 0.3333, 0.3544], ["H", 0.1667, 0.6667, 0.3317], ["H", 0.3333, 0.0, 0.3317], ["H", 0.1667, 0.1667, 0.3317], ["H", 0.3333, 0.5, 0.3317], ["H", 0.5, 0.8333, 0.3317], ["H", 0.5, 0.3333, 0.3317], ["H", 0.6667, 0.6667, 0.3317], ["H", 0.8333, 0.0, 0.3317], ["H", 0.6667, 0.1667, 0.3317], ["H", 0.8333, 0.5, 0.3317], ["H", 0.0, 0.8333, 0.3317], ["H", 0.0, 0.3333, 0.3317], ["Si", 0.9978, 0.4994, 0.9991], ["Si", 0.1691, 0.8329, 0.0002], ["Si", 0.0033, 0.0022, 0.0001], ["Si", 0.1672, 0.3332, 0.0015], ["Si", 0.3331, 0.667, 0.0008], ["Si", 0.3397, 0.169, 0.9998], ["Si", 0.4973, 0.5019, 0.0004], ["Si", 0.6713, 0.8339, 0.9992], ["Si", 0.4998, 0.9962, 0.0011], ["Si", 0.6667, 0.3344, 0.9996], ["Si", 0.8305, 0.6643, 0.0], ["Si", 0.8398, 0.1672, 0.999], ["C", 0.1652, 0.6651, 0.0135], ["C", 0.3347, 0.001, 0.0138], ["C", 0.1717, 0.1671, 0.0135], ["C", 0.3319, 0.5007, 0.0137], ["C", 0.5035, 0.832, 0.0137], ["C", 0.5025, 0.3363, 0.0132], ["C", 0.6659, 0.6667, 0.0132], ["C", 0.8353, 0.0002, 0.0134], ["C", 0.6693, 0.1668, 0.0113], ["C", 0.832, 0.4984, 0.0134], ["C", 0.001, 0.8333, 0.012], ["C", 0.0004, 0.3347, 0.0135], ["Si", 0.1659, 0.6659, 0.0534], ["Si", 0.3331, 0.0001, 0.0535], ["Si", 0.1679, 0.1664, 0.0534], ["Si", 0.3327, 0.5003, 0.0536], ["Si", 0.501, 0.8328, 0.0534], ["Si", 0.5006, 0.3341, 0.0533], ["Si", 0.6663, 0.6667, 0.0532], ["Si", 0.8334, 0.9999, 0.0532], ["Si", 0.6677, 0.1668, 0.0528], ["Si", 0.8327, 0.4993, 0.0533], ["Si", 0.0003, 0.8335, 0.0529], ["Si", 0.9998, 0.3337, 0.0533], ["C", 0.1667, 0.5, 0.0667], ["C", 0.3333, 0.8333, 0.0667], ["C", 0.1667, 1.0, 0.0667], ["C", 0.3333, 0.3333, 0.0667], ["C", 0.5, 0.6667, 0.0667], ["C", 0.5, 0.1667, 0.0667], ["C", 0.6667, 0.5, 0.0667], ["C", 0.8333, 0.8333, 0.0667], ["C", 0.6667, 1.0, 0.0667], ["C", 0.8333, 0.3333, 0.0667], ["C", 0.0, 0.6667, 0.0667], ["C", 0.0, 0.1667, 0.0667], ["Si", 0.1667, 0.5, 0.1069], ["Si", 0.3333, 0.8333, 0.1069], ["Si", 0.1667, 1.0, 0.1069], ["Si", 0.3333, 0.3333, 0.1069], ["Si", 0.5, 0.6667, 0.1069], ["Si", 0.5, 0.1667, 0.1069], ["Si", 0.6667, 0.5, 0.1069], ["Si", 0.8333, 0.8333, 0.1069], ["Si", 0.6667, 1.0, 0.1069], ["Si", 0.8333, 0.3333, 0.1069], ["Si", 0.0, 0.6667, 0.1069], ["Si", 0.0, 0.1667, 0.1069], ["C", 0.1667, 0.6667, 0.1202], ["C", 0.3333, 0.0, 0.1202], ["C", 0.1667, 0.1667, 0.1202], ["C", 0.3333, 0.5, 0.1202], ["C", 0.5, 0.8333, 0.1202], ["C", 0.5, 0.3333, 0.1202], ["C", 0.6667, 0.6667, 0.1202], ["C", 0.8333, 0.0, 0.1202], ["C", 0.6667, 0.1667, 0.1202], ["C", 0.8333, 0.5, 0.1202], ["C", 0.0, 0.8333, 0.1202], ["C", 0.0, 0.3333, 0.1202], ["Si", 0.1667, 0.6667, 0.1603], ["Si", 0.3333, 0.0, 0.1603], ["Si", 0.1667, 0.1667, 0.1603], ["Si", 0.3333, 0.5, 0.1603], ["Si", 0.5, 0.8333, 0.1603], ["Si", 0.5, 0.3333, 0.1603], ["Si", 0.6667, 0.6667, 0.1603], ["Si", 0.8333, 0.0, 0.1603], ["Si", 0.6667, 0.1667, 0.1603], ["Si", 0.8333, 0.5, 0.1603], ["Si", 0.0, 0.8333, 0.1603], ["Si", 0.0, 0.3333, 0.1603], ["C", 1.0, 0.5, 0.1735], ["C", 0.1667, 0.8333, 0.1735], ["C", 0.0, 0.0, 0.1735], ["C", 0.1667, 0.3333, 0.1735], ["C", 0.3333, 0.6667, 0.1735], ["C", 0.3333, 0.1667, 0.1735], ["C", 0.5, 0.5, 0.1735], ["C", 0.6667, 0.8333, 0.1735], ["C", 0.5, 1.0, 0.1735], ["C", 0.6667, 0.3333, 0.1735], ["C", 0.8333, 0.6667, 0.1735], ["C", 0.8333, 0.1667, 0.1735], ["Si", 1.0, 0.5, 0.2137], ["Si", 0.1667, 0.8333, 0.2137], ["Si", 0.0, 0.0, 0.2137], ["Si", 0.1667, 0.3333, 0.2137], ["Si", 0.3333, 0.6667, 0.2137], ["Si", 0.3333, 0.1667, 0.2137], ["Si", 0.5, 0.5, 0.2137], ["Si", 0.6667, 0.8333, 0.2137], ["Si", 0.5, 1.0, 0.2137], ["Si", 0.6667, 0.3333, 0.2137], ["Si", 0.8333, 0.6667, 0.2137], ["Si", 0.8333, 0.1667, 0.2137], ["C", 0.1667, 0.6667, 0.2271], ["C", 0.3333, 0.0, 0.2271], ["C", 0.1667, 0.1667, 0.2271], ["C", 0.3333, 0.5, 0.2271], ["C", 0.5, 0.8333, 0.2271], ["C", 0.5, 0.3333, 0.2271], ["C", 0.6667, 0.6667, 0.2271], ["C", 0.8333, 0.0, 0.2271], ["C", 0.6667, 0.1667, 0.2271], ["C", 0.8333, 0.5, 0.2271], ["C", 0.0, 0.8333, 0.2271], ["C", 0.0, 0.3333, 0.2271], ["H", 0.1667, 0.6667, 0.2498], ["H", 0.3333, 0.0, 0.2498], ["H", 0.1667, 0.1667, 0.2498], ["H", 0.3333, 0.5, 0.2498], ["H", 0.5, 0.8333, 0.2498], ["H", 0.5, 0.3333, 0.2498], ["H", 0.6667, 0.6667, 0.2498], ["H", 0.8333, 0.0, 0.2498], ["H", 0.6667, 0.1667, 0.2498], ["H", 0.8333, 0.5, 0.2498], ["H", 0.0, 0.8333, 0.2498], ["H", 0.0, 0.3333, 0.2498], ["O", 0.4555, 0.1302, 0.7474], ["Si", 0.3305, 0.3392, 0.6275], ["O", 0.7116, 0.6623, 0.8721], ["O", 0.3038, 0.4367, 0.9177], ["O", 0.488, 0.3876, 0.737], ["O", 0.0534, 0.1854, 0.9195], ["O", 0.4865, 0.9135, 0.8166], ["Si", 0.849, 0.7086, 0.8937], ["Si", 0.5072, 0.2547, 0.9431], ["O", 0.9489, 0.3524, 0.8341], ["Si", 0.69, 0.0041, 0.883], ["O", 0.5577, 0.6622, 0.9217], ["Si", 0.178, 0.3106, 0.8991], ["O", 0.8248, 0.345, 0.6596], ["Si", 0.6641, 0.0085, 0.63], ["O", 0.8946, 0.865, 0.7744], ["Si", 0.4606, 0.4981, 0.9323], ["O", 0.2418, 0.239, 0.8769], ["Si", 0.5533, 0.9284, 0.786], ["Si", 0.9256, 0.9267, 0.7415], ["Si", 0.1657, 0.889, 0.8643], ["O", 0.4405, 0.041, 0.6886], ["O", 0.0887, 0.6099, 0.6565], ["Si", 0.337, 0.8298, 0.9537], ["O", 0.0777, 0.3657, 0.6603], ["Si", 0.9615, 0.2592, 0.8593], ["O", 0.301, 0.6505, 0.615], ["O", 0.3018, 0.3197, 0.6617], ["O", 0.5146, 0.8432, 0.7033], ["O", 0.6861, 0.8376, 0.9646], ["O", 0.8425, 0.5679, 0.9088], ["O", 0.4793, 0.9721, 0.9669], ["Ga", 0.0508, 0.4339, 0.8034], ["O", 0.7772, 0.5493, 0.66], ["O", 0.4846, 0.6255, 0.7287], ["O", 0.1469, 0.7792, 0.7694], ["Ga", 0.3685, 0.7195, 0.7283], ["O", 0.2865, 0.1579, 0.7109], ["Si", 0.9894, 0.4387, 0.6486], ["O", 0.1929, 0.8317, 0.9655], ["O", 0.5237, 0.0096, 0.6161], ["O", 0.693, 0.9502, 0.9152], ["O", 0.8379, 0.814, 0.9179], ["O", 0.0401, 0.1123, 0.6703], ["O", 0.1642, 0.803, 0.6158], ["O", 0.5136, 0.3833, 0.9239], ["O", 0.3409, 0.8159, 0.6578], ["O", 0.0114, 0.0271, 0.9656], ["Si", 0.2386, 0.6989, 0.7755], ["Si", 0.6976, 0.8162, 0.9307], ["Ga", 0.63, 0.7469, 0.7013], ["O", 0.3876, 0.473, 0.7792], ["O", 0.1083, 0.3211, 0.7807], ["O", 0.229, 0.6262, 0.8064], ["Si", 0.37, 0.2159, 0.7402], ["O", 0.6624, 0.8641, 0.6171], ["Ga", 0.8594, 0.5365, 0.9452], ["O", 0.475, 0.4825, 0.616], ["O", 0.672, 0.351, 0.6162], ["O", 0.6437, 0.0914, 0.774], ["O", 0.55, 0.3013, 0.6655], ["O", 0.2824, 0.994, 0.8882], ["O", 0.531, 0.9902, 0.879], ["O", 0.2089, 0.0053, 0.6616], ["O", 0.9379, 0.6059, 0.7333], ["Si", 0.8931, 0.4513, 0.7487], ["O", 0.3337, 0.6851, 0.966], ["O", 0.9322, 0.8319, 0.6623], ["Si", 0.506, 0.5265, 0.7537], ["O", 0.9862, 0.4612, 0.6144], ["O", 0.4082, 0.8273, 0.7652], ["O", 0.1798, 0.3407, 0.7095], ["O", 0.3372, 0.1977, 0.6158], ["Ga", 0.0537, 0.2826, 0.7397], ["O", 0.6483, 0.7017, 0.6654], ["Si", 0.0182, 0.1731, 0.9527], ["O", 0.8055, 0.6935, 0.6163], ["Si", 0.0805, 0.7625, 0.7375], ["O", 0.1883, 0.3338, 0.6139], ["O", 0.659, 0.3355, 0.9632], ["O", 0.0034, 0.7975, 0.8773], ["Si", 0.2558, 0.3129, 0.7879], ["O", 0.6668, 0.1177, 0.7184], ["O", 0.0279, 0.0077, 0.6181], ["Ga", 0.3761, 0.1791, 0.6779], ["O", 0.1539, 0.3161, 0.9671], ["O", 0.8183, 0.6526, 0.966], ["O", 0.2591, 0.2711, 0.8204], ["O", 0.3695, 0.1813, 0.965], ["O", 0.2617, 0.198, 0.7662], ["O", 0.8128, 0.1701, 0.8771], ["Si", 0.5753, 0.0134, 0.6926], ["O", 0.9707, 0.0913, 0.7407], ["Si", 0.6466, 0.7371, 0.8507], ["Si", 0.1689, 0.1614, 0.8466], ["O", 0.7176, 0.3483, 0.7501], ["O", 0.7141, 0.9052, 0.8604], ["O", 0.4714, 0.672, 0.8489], ["O", 0.9815, 0.4964, 0.9646], ["O", 0.9446, 0.3586, 0.7308], ["O", 0.2236, 0.7863, 0.852], ["O", 0.8105, 0.1455, 0.6163], ["O", 0.0516, 0.8923, 0.7302], ["Si", 0.6249, 0.1756, 0.7472], ["O", 0.5073, 0.1386, 0.9215], ["O", 0.7873, 0.8357, 0.7216], ["O", 0.2182, 0.588, 0.7498], ["O", 0.87, 0.1688, 0.9643], ["O", 0.3545, 0.8451, 0.9202], ["O", 0.7193, 0.7339, 0.8204], ["Si", 0.7339, 0.7678, 0.7871], ["O", 0.6474, 0.8527, 0.7803], ["O", 0.6606, 0.6188, 0.7686], ["O", 0.4733, 0.5009, 0.9665], ["O", 0.009, 0.1454, 0.8466], ["O", 0.1636, 0.0086, 0.8425], ["O", 0.6656, 0.0238, 0.6641], ["Ga", 0.3647, 0.7564, 0.838], ["Si", 0.1428, 0.2833, 0.678], ["Si", 0.2236, 0.7156, 0.6353], ["O", 0.9557, 0.489, 0.7805], ["Si", 0.0511, 0.9902, 0.652], ["O", 0.2127, 0.7825, 0.7152], ["Si", 0.4201, 0.9952, 0.9019], ["Si", 0.7005, 0.3831, 0.6501], ["O", 0.091, 0.3705, 0.8805], ["Si", 0.7826, 0.6957, 0.6507], ["Ga", 0.2574, 0.8825, 0.6821]]}, "definitions": "The barrier for holes is the channel's valence edge less the insulator's, and that for electrons is the insulator's conduction edge less the channel's. By our own rule, the glass's valence edge passes over one filled level for every 20 anions, which in oxides usually puts it 0.2 to 0.7 eV under the highest, and with nitrogen can put it further. Its conduction edge passes over up to as many empty levels that are spread over fewer than ten atoms.", "run_times": ["r²SCAN and HSE06 on the channel's crystal (8 atoms): 8 s on 16 vCPUs (Intel Xeon).", "melt, quench and vibrations of the glass with PET-MAD, 6 runs (116 atoms): 928 to 2,333 s each on 4 vCPUs (AMD EPYC, Intel Xeon).", "r²SCAN relaxation of the glass in the DFT code, 6 runs (116 atoms): 116 to 770 s each on 16 vCPUs (AMD EPYC, Intel Xeon).", "levels of the glass in the DFT code, once with HSE06 and twice with dielectric-dependent PBE0, 6 runs (116 atoms): 387 to 1,150 s each on 16 vCPUs (AMD EPYC, Intel Xeon).", "melt and quench of the insulator on the channel with PET-MAD, 10 runs (296 atoms): 733 to 2,081 s each on 16 vCPUs (AMD EPYC, Intel Xeon).", "r²SCAN relaxation of the stack in the DFT code, 10 runs (392 atoms): 234 to 680 s each on 16 vCPUs (Intel Xeon)."]}